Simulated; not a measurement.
{"property": "adsorption energy", "adsorbate": "Te(tBu)2", "adsorbate_name": "bis(tert-butyl)tellurium", "adsorbate_formula": "C8H18Te", "surface": "α-cristobalite SiO₂(101) with 4.9 single silanols per nm²", "series": ["Adsorption of compounds of Te on α-cristobalite SiO₂(101) with 4.9 single silanols per nm², changing the ligands", "Adsorption of Te(tBu)2 on the metals, nitrides and oxides that meet in selective deposition, changing the surface"], "definition": "The energy of the slab with one adsorbate, less those of the relaxed clean slab and the free adsorbate, so that a negative one means binding. It has no zero-point, thermal or spin–orbit term.", "method": "Plane-wave PAW DFT, with a dipole correction and Gaussian smearing of 0.01 eV, extrapolated to none. r²SCAN+rVV10 relaxed the slabs at a cutoff of 570 eV with the Γ point. rev-vdW-DF2, RPBE-D3, HSE06-D3 and ωB97M-V are self-consistent single points on those structures, at 510 eV (570 for ωB97M-V). D3 is the dftd3 library's, with zero damping for RPBE and Becke–Johnson damping for HSE06. The free adsorbate is in a box, at Γ, relaxed from a conformer that the learned potential OrbMol chose. The DFT code's cutoffs are the middle of a smooth edge, and its single points have its search for lower electronic states. The slab's runs have no spin, and that with the adsorbate was tested for a magnetic state.", "slab": "The slab was cut from the bulk crystal, with two sheets of tetrahedra. Its lowest layers are held at the bulk's places, and their cut bonds are capped with H. Its top was annealed with the learned potential PET-MAD-S 1.6, and r²SCAN+rVV10 then chose among several forms. Its cell has 64 O, 32 Si and 16 H, and one adsorbate on one side, which is 0.61 per nm².", "search": "The learned potential PET-MAD with D3 and another learned potential proposed poses from 240 starts and 48 further moves. DFT took a few steps in 10 trials, and went on to relax 4. The search was for the whole molecule, and didn't look for its reactions, whose products may lie much lower. Starts were put in contact, so a barrier may lie between the gas and a structure here.", "known_errors": "Against 14 measured energies of small molecules on hydroxylated silica, r²SCAN+rVV10 failed our check. It missed them by 0.51 eV on average (95% of their mean), mostly binding too strongly, and changes between like cases by 0.30 eV (326%). The other methods' errors in the energies were 83% in rev-vdW-DF2, 78% in RPBE-D3, 101% in HSE06-D3 and 93% in ωB97M-V. All but one of those cases set a powder against the best site of a small patch of glass, which has deep hollows and strained Si. They leave out additions across a Si–O bond, by a rule made after the first results. On quartz, the one crystal, r²SCAN+rVV10's error was 5%. None of those adsorbates had Te. In 76 adsorptions of molecules on silicon and, less often, its oxide and nitride, mostly weak ones, the mean differences from our values corrected to CCSD(T) were 8% (0.05 eV) for r²SCAN+rVV10, 10% for rev-vdW-DF2, 12% for ωB97M-V, 15% for RPBE-D3 and 17% for HSE06-D3. In 70 random cases, two searches that were at least as thorough as this one differed by over 0.05 eV in five (by up to 1.2 eV, or about 50%), and in a sixth only one of them found a minimum with the molecule whole. So a lower structure is missed in a few per cent or more. In 25 cases, 1.3 to 2 times the area moved the energy by 0.02 eV on average (1%), and 0.19 at most. In 27 cases on nine crystalline faces, a slab half as thick again moved it by 0.01 eV on average (1%) and 0.08 at most, but on rutile TiO₂(110) the thickness moved it by up to 0.3 eV (12%).", "adsorption_energy_eV": {"r²SCAN+rVV10": -0.83, "rev-vdW-DF2": -0.74, "RPBE-D3": -0.78, "HSE06-D3": -0.97, "ωB97M-V": -0.84}, "agreement": "The 5 functionals agree on the sign. They span 0.23 eV, or 28% of r²SCAN+rVV10's value.", "log10_of_the_desorption_rate_per_s": {"about": "Only an estimate, which takes the binding energy for the barrier. Its prefactor of 1e16 per second is assumed, and could be off by two or three powers of ten. Each 0.1 eV of error in the energy is about another, and r²SCAN+rVV10 mostly binds too strongly, so the true rate is probably higher, and may lie outside the range. A reaction may come first.", "150 °C": {"r²SCAN+rVV10": 6, "range_over_the_functionals": [4, 7]}, "300 °C": {"r²SCAN+rVV10": 9, "range_over_the_functionals": [7, 9]}}, "in_r²SCAN+rVV10": {"geometry": {"about": "A bond here is a distance within 0.4 Å of the sum of two covalent radii, or 0.3 Å with H.", "binding": "No atom of it is within bonding distance of the surface, and it has no ordinary hydrogen bond.", "pair_that_comes_nearest_to_a_bond_ang": {"adsorbate Te to surface H": 2.56}, "height_of_its_lowest_Te_over_the_outermost_O_ang": 1.46, "its_most_changed_bonds_free_and_adsorbed_ang": {"Te–C": [[2.212, 2.226], [2.212, 2.218]]}, "largest_move_in_the_slab_but_for_H_ang": {"O": 0.35}, "shortest_distance_to_its_periodic_images_ang": 6.47}, "parts_of_the_energy_eV": {"straining_the_slab": 0.17, "straining_the_adsorbate": 0.01, "between_its_periodic_images_without_the_slab": 0.0, "joining_the_two_in_those_shapes": -1.01}, "rVV10's_term_within_the_whole_eV": -0.42, "bader_charges_e": {"net_on_the_adsorbate's_atoms": 0.12}, "dipole_of_the_free_adsorbate_debye": 1.53, "shift_of_the_vacuum_level_on_adsorption_eV": -0.63, "structure": {"about": "In Å, from the slab's nearest atom, with z along the outward normal.", "cell_ang": [[12.857, 0.0, 0.0], [-2.052, 12.692, 0.0], [0.0, 0.0, 32.0]], "adsorbate": ["Te 0.33 -5.08 1.56", "C -0.78 -3.60 4.06", "C -0.54 -3.31 2.58", "C -1.86 -3.05 1.86", "C 0.40 -2.12 2.40", "H 0.15 -3.76 4.61", "H -1.42 -4.46 4.19", "H -1.28 -2.73 4.50", "H -2.56 -3.88 1.99", "H -1.71 -2.88 0.80", "H -2.32 -2.15 2.28", "H 0.55 -1.90 1.34", "H 1.37 -2.27 2.86", "H -0.06 -1.23 2.85", "C 2.72 -6.78 2.01", "C 1.91 -5.85 2.91", "C 1.30 -6.62 4.06", "C 2.79 -4.71 3.41", "H 3.19 -6.24 1.18", "H 3.51 -7.24 2.60", "H 2.10 -7.58 1.59", "H 2.10 -7.04 4.68", "H 0.68 -5.99 4.70", "H 0.68 -7.45 3.70", "H 3.23 -4.14 2.59", "H 2.26 -4.02 4.06", "H 3.62 -5.14 3.99"], "nearest_atoms_of_the_slab": ["H 0.00 0.00 0.00", "H 2.01 -3.58 0.34", "O -1.49 -4.39 -1.30", "H 2.63 -0.70 0.18", "H -2.29 -6.27 0.67", "O 0.62 -9.32 0.07", "O -3.05 -6.00 0.14", "O 2.20 -7.62 -1.28", "O 2.55 -3.12 -0.33", "O -0.92 -0.01 -0.31", "O 2.26 0.18 0.05", "O -0.31 -2.08 -1.87", "O 3.34 -5.25 -1.77", "H 0.88 -10.25 0.16", "Si 0.93 -8.62 -1.36", "Si -1.15 -0.70 -1.77", "Si -0.47 -3.64 -2.29", "Si 3.23 -6.80 -2.22", "Si -2.77 -5.38 -1.34", "O -2.70 -1.07 -2.01", "O 6.40 -6.37 -0.26", "H 5.99 -3.84 0.17", "O 4.71 -7.42 -2.02", "Si 2.50 -3.87 -1.78", "O -4.12 -4.58 -1.72", "O 0.99 -4.30 -2.20"]}}, "orbital_levels_from_the_vacuum_eV": {"about": "A thin slab's edges differ from a thick crystal's, and may be those of either face. An empty level within 1.2 eV of the vacuum is left out.", "r²SCAN+rVV10": {"clean_slab_over_the_whole_zone": {"highest_filled": -8.31, "lowest_empty": -1.59}, "free_adsorbate": {"highest_filled": -4.74}, "with_the_adsorbate_on_the_mesh": {"highest_filled": -5.35, "shares_of_those_on_the_adsorbate": [0.79]}}, "HSE06": {"clean_slab_over_the_whole_zone": {"highest_filled": -9.17, "lowest_empty": -1.4}, "free_adsorbate": {"highest_filled": -5.18}, "with_the_adsorbate_on_the_mesh": {"highest_filled": -5.76, "shares_of_those_on_the_adsorbate": [0.79]}}}, "runs_below": "They are those on the slab with its adsorbate, and any that ran out of memory. The references' had like inputs, and are left out with their warnings. The first steps were stopped after six on purpose, which the DFT code can call a failure.", "run_times": ["run in the DFT code that needed more memory, 3 runs: 40 to 122 s each on 8 vCPUs (AMD EPYC).", "relaxations with a learned potential, and not DFT (139 atoms): 32 s on one shared H100.", "search for poses with the learned potential PET-MAD-S 1.6.0 and D3 (139 atoms): 1,613 s on 16 vCPUs (AMD EPYC).", "r²SCAN+rVV10 first steps from several poses in the DFT code, 3 runs (139 atoms): 323 to 555 s each on 8 vCPUs (AMD EPYC).", "r²SCAN+rVV10 relaxation, 4 runs (139 atoms): 44 to 275 s each on 8 vCPUs (AMD EPYC, Intel Xeon).", "r²SCAN+rVV10 single point, 2 runs (139 atoms): 111 to 152 s each on 16 vCPUs (AMD EPYC).", "rev-vdW-DF2 and RPBE single points (139 atoms): 61 s on 8 vCPUs (AMD EPYC).", "HSE06 single point (139 atoms): 14 s on one H200.", "ωB97M-V single point (139 atoms): 22 s on one H200."]}